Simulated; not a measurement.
{"formula": "K2ErPuTe4", "space_group": "P2/m", "property": "magnetic ground state among collinear orders", "method": {"name": "r²SCAN+rVV10", "program": "our DFT code", "known_error": "On compounds of Ce, Yb and the actinides in our tests, it told rightly whether a magnet has a net moment or is an antiferromagnet in 29 of 41, and gave moments to 30 of 43 that have no magnetic order."}, "notes": ["The moments are spins alone, and a site's is that within a sphere whose radius is about 0.4 of its atom's shortest bond.", "The values with spin–orbit coupling rest on a further run, with no atom moved and the spins started along c. All the others leave it out. That run, and the one without it on the same k-points, are VASP's in r²SCAN, since our DFT code can't add it with our PAW files that hold 4f electrons in the core. VASP's hold them there too. A small change in an actinide's spin doesn't show that the coupling matters little.", "Er is calculated as trivalent, with its 4f electrons held in the core, so their moment and levels are left out. Its PAW file is pslibrary's, regenerated with an added f projector that was set by agreement with VASP.", "A partly filled 5f shell has several states in r²SCAN, and a calculation can end in one that is up to 0.1 eV per atom above the lowest, with another gap and another ranking of the magnetic orders.", "The moments on plutonium are the spins alone, without the orbital moment, which opposes the spin and is usually as large or larger. The real moments on plutonium, and their order, may be quite different, or they may vanish. With five 5f electrons plutonium's real moment is about 1 μB at most, and with six it is zero, so a larger spin here doesn't mean a larger real moment.", "With moments on an open 5f shell, the gap in r²SCAN+rVV10 was typically one to two thirds of HSE06's in our tests, both without spin–orbit coupling, which may narrow them.", "With spin–orbit coupling a gap in r²SCAN+rVV10 is usually too narrow, so it needn't be nearer the real one than the gap without.", "The ground state's values with spin–orbit coupling are our DFT code's without it, plus the changes that VASP finds in r²SCAN, since our DFT code can't add it with our PAW files that hold 4f electrons in the core."], "caution": "Some of these results are doubtful; see the notes after them.", "structure": {"cell": {"a": 7.836, "b": 4.486, "c": 8.466, "beta": 107.77}, "sites": [["K", "1a", 0, 0, 0], ["K", "1e", 0.5, 0.5, 0], ["Er", "1f", 0, 0.5, 0.5], ["Pu", "1g", 0.5, 0, 0.5], ["Te", "2m", 0.2294, 0, 0.7104], ["Te", "2n", 0.2545, 0.5, 0.2869]], "relaxed_in": "r²SCAN+rVV10", "starting_structure": "a calculated one from the Alexandria database"}, "values": {"magnetic_order_without_4f_moments": "antiferromagnetic", "kind_of_order_is_decided_in_this_method": true, "net_moment_without_4f_moments_μB_per_formula_unit": 0.0, "site_moments_without_4f_moments_μB": {"Pu": [4.96, -4.96]}, "with_spin_orbit": {"sizes_of_spin_moments_without_4f_moments_μB": {"Pu": 4.79}}, "without_it_on_the_same_k_points": {"sizes_of_spin_moments_without_4f_moments_μB": {"Pu": 4.94}}, "list_of_orders": [{"order": "spins opposed in all of the Pu–Pu pairs at 4.52 Å, all at 7.78 Å and half at 8.47 Å", "energy_meV_per_magnetic_atom": -4.0}, {"order": "the ground state's order (spins opposed in all of the Pu–Pu pairs at 4.52 Å, all at 7.78 Å and none at 8.47 Å)", "energy_meV_per_magnetic_atom": -3.6}, {"order": "spins opposed in all of the Pu–Pu pairs at 4.52 Å, none at 7.78 Å and all at 8.47 Å", "energy_meV_per_magnetic_atom": -3.4}, {"order": "spins opposed in all of the Pu–Pu pairs at 4.52 Å, all at 7.78 Å and all at 8.47 Å", "energy_meV_per_magnetic_atom": -3.3}, {"order": "parallel spins", "energy_meV_per_magnetic_atom": 0}]}, "ground_state": {"method": "r²SCAN+rVV10", "program": "our DFT code", "energy_above_hull_meV_per_atom": 2}, "notes_on_the_results": {"notes": ["By their coarse meshes of k-points, the list's energies can be several meV off.", "Spins are opposed in all of the Pu–Pu pairs at 4.49 Å. The spins form alternating (110) layers, 3.8 Å apart.", "This is the lowest state found from 11 collinear starts. The list's distances and energies, per Pu, are from rougher runs with fewer k-points, on the structure relaxed from parallel spins. With the two compared states relaxed and with the full k-points, this state lies 7.3 meV per Pu below parallel spins. The order that is lowest in the list ends 0.1 meV per Pu above this one. The list leaves out further states, from −2.5 up.", "The ground state's band edges weren't searched for again with spin–orbit coupling, so its gap with that may be too wide."]}}